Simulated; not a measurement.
{"formula": "MgPtNpO6", "space_group": "P-31c", "property": "electric field gradients and quadrupole couplings", "method": {"name": "r²SCAN", "program": "dft", "known_error": "In our tests on 74 crystals, none a known magnet or with a U, 83 quadrupole couplings lay typically 10% from the measured ones, but small ones can be far off, and in four salts with nearly degenerate d orbitals Fe's Mössbauer splittings were mostly 1.6 to 3 times too large."}, "notes": ["The gradients are for atoms at rest. Vzz is the tensor's principal value of largest size. A coupling is the size of eQVzz/h, for the isotope's tabulated quadrupole moment Q (Stone, IAEA, INDC(NDS)-0833, 2021).", "Spin–orbit coupling is left out, which can move the gradients at and beside Pt and Np. In our tests it moved some heavy elements' by next to nothing, and Bi's in Bi₂Se₃ by over half.", "The gradients are those of the magnetic state, whose order, uneven filling of the orbitals or slight distortion can give a site a gradient or an asymmetry that the structure's symmetry forbids. Where it makes a site's atoms differ, the largest is given. An NQR line leaves out the hyperfine field of that order, which would split it.", "The remaining notes are on the crystal's structure and ground state.", "A partly filled 5f shell has several states in r²SCAN, and a calculation can end in one that is up to 0.1 eV per atom above the lowest, with another gap and another ranking of the magnetic orders.", "The ground state's moments on neptunium are the spins alone, without the orbital moments that spin–orbit coupling brings. The real moments on neptunium, and their order, may be quite different, or they may vanish.", "r²SCAN puts the filled 5f levels of neptunium too high and the empty ones too low, so the real gap may be much wider than r²SCAN's, as it was by 1.5 to 2 eV in our tests of three dioxides.", "With spin–orbit coupling a gap in r²SCAN is usually too narrow, so it needn't be nearer the real one than the gap without.", "r²SCAN can choose the wrong magnetic order, or give one to a crystal that really has none."], "caution": "The crystal's structure or ground state is in some doubt; see the notes after the results.", "structure": {"cell": {"a": 5.192, "c": 9.214}, "sites": [["Mg", "2b", 0, 0, 0], ["Pt", "2c", "1/3", "2/3", 0.25], ["Np", "2d", "2/3", "1/3", 0.25], ["O", "12i", 0.0093, 0.3424, 0.1296]], "relaxed_in": "r²SCAN", "starting_structure": "a calculated one from the Alexandria database"}, "values": {"sites": {"Mg": {"Vzz_1e21_V_per_m2": 0.0}, "Pt": {"Vzz_1e21_V_per_m2": null}, "Np": {"Vzz_1e21_V_per_m2": null}, "O": {"Vzz_1e21_V_per_m2": 11.3, "asymmetry": 0.59, "isotope": "17O", "quadrupole_coupling_size_MHz": 6.97, "highest_NQR_line_MHz": 1.97}}}, "ground_state": {"method": "r²SCAN", "program": "dft", "energy_above_hull_meV_per_atom": 41, "magnetic_order": "ferromagnetic", "kind_of_order_is_decided_in_this_method": false}, "notes_on_the_results": {"notes": ["In 10²¹ V/m², Vzz comes out as −8.1 (asymmetry 0.00) at Pt. That isn't given as a value, since it's what is left of large parts that cancel, on which our codes have disagreed.", "In 10²¹ V/m², Vzz comes out as +26.3 (asymmetry 0.00) at Np. That isn't given as a value, since the f shell may be partly filled, and this calculation can't be relied on for which of its orbitals are filled.", "At Mg, Vzz is under 0.005 in size, and is counted as zero.", "The remaining notes are on the crystal's structure and ground state.", "The magnetic order is undecided, since the lowest states are too close to rank with confidence."]}, "run_times": {"this_property": ["r²SCAN single point with electric field gradients (18 atoms, 196 k-points, spin-polarised): 19 s on 16 vCPUs (Intel Xeon)."]}}